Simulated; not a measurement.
{"formula": "KMnPO4", "space_group": "P-1", "property": "Bader charges", "method": {"name": "r²SCAN+U (U = 1.7 eV on Mn), with Bader's analysis of the density", "program": "our DFT code", "known_error": "In our tests on over 100 crystals, our DFT code's and VASP's mean charges of an element differed by 0.01 e in the median, and by about 0.3 e at most, in perchlorates, where our DFT code's match a calculation with all the electrons."}, "notes": ["A Bader charge is not an oxidation state: in a salt it's usually smaller, and in an alloy it also counts how the atoms share the space.", "Our own script averages the atoms' charges, and gives any maximum of the density on a bond between two like atoms of a non-metal or metalloid to those atoms.", "The remaining notes are on the crystal's structure and ground state.", "In our tests on oxides of divalent Mn or Ni, the gap in r²SCAN with a U was mostly too narrow, by up to 1.8 eV.", "r²SCAN+U can choose the wrong magnetic order, or give one to a crystal that really has none."], "caution": "The crystal's structure or ground state is in some doubt; see the notes after the results.", "values": {"mean_charges_e": {"K": 0.88, "Mn": 1.54, "P": 3.86, "O": -1.57}, "mean_basin_volumes_Å3": {"K": 20.5, "Mn": 12.4, "P": 2.8, "O": 17.3}}, "structure": {"cell": {"a": 5.49, "b": 8.647, "c": 8.846, "alpha": 87.6, "beta": 89.26, "gamma": 87.82}, "sites": [["K", "2i", 0.2175, 0.0079, 0.1702], ["K", "2i", 0.2387, 0.502, 0.3196], ["Mn", "2i", 0.2759, 0.6756, 0.8951], ["Mn", "2i", 0.312, 0.1552, 0.5816], ["P", "2i", 0.2174, 0.7974, 0.5546], ["P", "2i", 0.23, 0.2996, 0.9069], ["O", "2i", -0.0025, 0.7201, 0.4883], ["O", "2i", 0.0392, 0.7413, 0.0627], ["O", "2i", 0.1737, 0.8282, 0.7234], ["O", "2i", 0.2405, 0.4582, 0.8222], ["O", "2i", 0.2641, 0.9531, 0.4667], ["O", "2i", 0.3523, 0.1727, 0.8112], ["O", "2i", 0.3619, 0.3019, 0.0606], ["O", "2i", 0.4491, 0.6941, 0.5328]], "relaxed_in": "r²SCAN+U (U = 1.7 eV on Mn)", "starting_structure": "a calculated one from the Materials Project"}, "ground_state": {"method": "r²SCAN+U", "program": "our DFT code", "energy_above_hull_meV_per_atom": 0, "magnetic_order": "antiferromagnetic"}, "notes_on_the_results": {"notes": ["The remaining notes are on the crystal's structure and ground state.", "In rougher runs, whose k-points may differ, another magnetic order has nearly the lowest one's energy, and a gap in r²SCAN+U that is about 0.4 eV narrower."]}, "run_times": {"this_property": ["Our DFT code, r²SCAN+U single point with Bader charges (56 atoms, 60 k-points, spin-polarised): 2.8 min on 16 vCPUs (AMD EPYC)."]}}